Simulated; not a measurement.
{"subject": "A step of wet etching: the Ge–Ge bond of GeH(GeH₃)₂–GeH₃, attacked in water by H₃O⁺ (hydrolysis), with 3 further water molecules", "context": "The cluster is a free molecule that stands for one site of germanium, with no lattice to hold it. The etchant is met in acid baths. Clusters and etchants are crossed systematically, so this needn't be a workable etch, and one step's rate isn't a film's etch rate.", "cluster_smiles": "[GeH3][GeH:1]([GeH3])[GeH3:2]", "etchant_smiles": "[OH3+:3]", "numbered_atoms": "1 is the centre, 2 leaves it, and 3 or an atom like it attacks. Protons on N, O, S and halogens are free to move, so the names are of the starting forms.", "total_charge": 1, "method": {"search": "A learned potential (OrbMol-v2), with a correction for the solvent that we fitted to DFT, searched at random for the complexes, intermediates and saddles, with protons passing directly or by way of the other molecules. It kept only paths on which the named etchant breaks the named bond, though a water may bind the centre too, and which leave the cluster's other bonds whole. So an attack by another of the molecules, on another bond or on a capping group may be faster. Most of that search ran on a quicker network that we taught to copy the potential, which then refined the lowest. All structures are closed shells, so no path by way of radicals, or of the solid's own electrons and holes, was searched.", "structures_and_vibrations": "B3LYP-D4 in PySCF, in a C-PCM continuum of water with SMD's radii (but at least 2 Å for metals), then converged the lowest candidates, followed each saddle downhill to both its ends by relaxations in short steps, and gave the vibrations, by differences of its forces. Its basis is def2-SVP on H to F, and def2-TZVP on heavier atoms without the main groups' f functions, with diffuse functions on N, chalcogens and halogens. Every structure, vibration and energy here is from DFT or beyond. ", "energies": "Final energies are single points by PySCF, in the def2-TZVPD basis with density fitting, in SMD's continuum of water at 25 °C, with SMD18's radii for Br and I and at least 2 Å for each metal. Elements past Kr have def2's scalar-relativistic core potentials, and there is no other relativity, no spin–orbit coupling and no counterpoise correction. The second continuum is C-PCM, with 1.2 times the van der Waals radii (1.32 Å for H, and at least 2.4 Å for metals) and no surface tensions. The values in a vacuum are on the same structures. There most ions with two or more negative charges don't bind their last electrons, which only the basis holds in. CCSD(T) is a composite estimate of its basis limit in a vacuum, with ωB97M-V's solvation energy added: Hartree–Fock in quadruple zeta, MP2's correlation extrapolated from triple and quadruple zeta (both by PySCF), and Psi4's DLPNO-CCSD(T) less its local MP2 in triple zeta, with its normal cut-offs, but for a tight one on pairs and looser ones on triples. The bases are jun-cc-pV(n+d)Z for H, B to F and Al to Cl, cc-pwCVnZ for the d block, and aug-cc-pwCVnZ less its highest diffuse shell for the heavier p block, with core potentials from Cu on. The d block's outer cores and the heavier p block's d shells are correlated, and other cores are frozen. On 14 small reactions of ours, the local approximation was 0.014 eV (0.6% of their mean size) from canonical CCSD(T) on average, and at most 0.04 eV (3%), and bound every complex a little too weakly.", "charges_and_bond_orders": "Charges, Wiberg's bond orders (both in intrinsic atomic orbitals) and frontier levels are ωB97M-V's in SMD. Atoms are numbered by their lines in that point's own structure, and angles are in degrees.", "free_energies": "A free energy adds to each method's energy the zero-point and thermal terms of a rigid rotor and harmonic oscillator, with Grimme's free-rotor entropy for soft modes, at 1 mol/L. Each state is the lowest arrangement that was found for it, with no symmetry number or entropy of conformers, so values are for one bond. Changes of conformer and of hydrogen bonds, the moves of protons away from an intermediate's centre or within the reactants' and products' complexes, and a metal's uptake of water are all taken to be fast.", "barriers_and_rates": "The barrier is the largest rise in free energy along the path, from the separate reactants, their complex, or any intermediate that is reached before that rise's top. B3LYP-D4, with estimated thermal terms, judges which minima off the path are so reached. But where such a minimum seemed deep enough to raise the barrier, and its way in lay within about 30 kJ/mol of that top, ωB97M-V at 25 °C settles it for all methods. Every method's barrier is along the path that is lowest by ωB97M-V, which needn't be its own lowest. Rates are Eyring's, with no tunnelling or recrossing. The continuum is that of pure water at 25 °C at every temperature, which is a rough stand-in for a hot or concentrated bath, and its own entropy is counted in the energy. Bringing molecules together costs a gas's entropy here, so a barrier from the separate reactants probably grows too fast with temperature, by roughly 15 kJ/mol in 100 K, and these rates give no reliable activation energy."}, "known_errors": "These calculations missed their check against measurements, in every method. On 31 measured rates of molecules in water, ωB97M-V's barriers are 13 kJ/mol (17%) off on average, which is over a hundredfold in rate. It orders 49 of 53 clearly different pairs of molecules' rates rightly, but its differences are about as far off as the measured ones are large. Against 19 etch rates of Si, Ge and their compounds, each taken as one site's barrier, it's 27 kJ/mol (30%) off, and orders only 16 of 21 clear pairs rightly, so it doesn't predict selectivities. Its 22 activation energies are 30 kJ/mol (51%) too low on average. No molecule tested an oxidation, fluoride's attack on Si, or any bond of Si or Ge but Si–O, and nothing tested HfO₂, ZrO₂, a low-k film or any III–V compound but AlN. For bonds of Ge, ωB97M-V rightly makes SiGe slower than Si in TMAH, but with a barrier 40 kJ/mol (46%) too high. That of Ge in H₂O₂ is 57 (83%) too high, which wrongly makes it slower than Si there, though it really etches far faster. Water's own path also runs in such a bath, so a barrier above water's doesn't mean that this etchant slows the step. In our own tests, three new searches in place of the one, with an earlier and less thorough way of following them up, moved 102 barriers by 4 kJ/mol (6%) on average, 13 of them by over 10, and by at most 26. Converging and vibrating the structures again in a triple-zeta basis on every atom moved 21 smaller cases' barriers by 1.2 kJ/mol (1.4%) on average, and by at most 4. The forces leave out the grid's response. Adding it, on a finer grid, moved 34 structures' free energies by 0.3 kJ/mol on average (0.4% of a typical barrier), and by at most 3.", "separate_reactants": {"about": "The zero of every level is the cluster alone at 1 mol/L, and the etchant together with its waters at 1 mol/L, each in the continuum.", "cluster": {"centre": "Ge2", "centre's_charge": 0.02, "centre's_neighbours": [{"atoms": "Ge2–Ge4", "group": "GeH₃, which leaves", "length_ang": 2.438, "bond_order": 0.99, "charge": 0.28}, {"atoms": "Ge2–Ge1", "group": "GeH₃", "length_ang": 2.437, "bond_order": 0.99, "charge": 0.28, "angle_from_the_leaving_atom": 110}, {"atoms": "Ge2–Ge3", "group": "GeH₃", "length_ang": 2.438, "bond_order": 0.99, "charge": 0.28, "angle_from_the_leaving_atom": 110}, {"atoms": "Ge2–H8", "group": "H", "length_ang": 1.548, "bond_order": 0.96, "charge": -0.07, "angle_from_the_leaving_atom": 109}], "highest_filled_eV": -9.278, "lowest_empty_eV": 1.232}, "etchant_with_its_waters": {"molecules": "H₃O⁺ + 3 H₂O", "highest_filled_eV": -12.24, "imaginary_modes_counted_as_real_per_cm": ["30i"]}}, "mechanism": "dissociative: the bond breaks before the new group binds", "lowest_path_found": [{"point": "the reactants' complex", "molecules": "Ge₄H₁₀ + H₃O⁺ + 3 H₂O", "free_energy_at_25_C_kJ_per_mol": {"ωB97M-V": 32.1, "PBE0-D3(BJ)": 27.1, "r²SCAN-D4": 32.3, "LC-ωPBE-D3(BJ)": 29.8, "ωB97M-V in C-PCM": 56.2}, "energy_without_thermal_terms_by_ωB97M-V_kJ_per_mol": -27.4, "centre": "Ge2", "centre's_charge": 0.02, "centre's_neighbours": [{"atoms": "Ge2–Ge4", "group": "GeH₃, which leaves", "length_ang": 2.439, "bond_order": 0.99, "charge": 0.29}, {"atoms": "Ge2–Ge1", "group": "GeH₃", "length_ang": 2.437, "bond_order": 0.99, "charge": 0.29, "angle_from_the_leaving_atom": 112}, {"atoms": "Ge2–Ge3", "group": "GeH₃", "length_ang": 2.439, "bond_order": 0.99, "charge": 0.29, "angle_from_the_leaving_atom": 109}, {"atoms": "Ge2–H12", "group": "H", "length_ang": 1.544, "bond_order": 0.96, "charge": -0.07, "angle_from_the_leaving_atom": 109}]}, {"point": "saddle 1", "what": "Between the two ends of its descents, Ge2–Ge4 breaks and H27 moves from O8 to Ge4.", "unstable_mode_per_cm": "1201i", "that_mode_mostly_changes": ["O8–H27", "Ge4–H27"], "free_energy_at_25_C_kJ_per_mol": {"ωB97M-V": 193.0, "PBE0-D3(BJ)": 187.3, "r²SCAN-D4": 182.2, "LC-ωPBE-D3(BJ)": 197.1, "ωB97M-V in C-PCM": 210.7}, "energy_without_thermal_terms_by_ωB97M-V_kJ_per_mol": 144.3, "centre": "Ge2", "centre's_charge": 0.18, "centre's_neighbours": [{"atoms": "Ge2–Ge4", "group": "GeH₄, which leaves", "length_ang": 2.713, "bond_order": 0.48, "charge": 0.45}, {"atoms": "Ge2–Ge1", "group": "GeH₃", "length_ang": 2.44, "bond_order": 0.97, "charge": 0.33, "angle_from_the_leaving_atom": 113}, {"atoms": "Ge2–Ge3", "group": "GeH₃", "length_ang": 2.44, "bond_order": 0.97, "charge": 0.33, "angle_from_the_leaving_atom": 111}, {"atoms": "Ge2–H12", "group": "H", "length_ang": 1.544, "bond_order": 0.93, "charge": -0.04, "angle_from_the_leaving_atom": 79}], "other_changing_bonds": [{"atoms": "Ge4–H27", "length_ang": 1.857, "bond_order": 0.39}, {"atoms": "O8–H27", "length_ang": 1.49, "bond_order": 0.2}]}, {"point": "intermediate 1", "what": "an intermediate with the bond broken and nothing in its place", "molecules": "Ge₃H₇⁺ + GeH₄ + 4 H₂O", "free_energy_at_25_C_kJ_per_mol": {"ωB97M-V": 135.0, "PBE0-D3(BJ)": 143.2, "r²SCAN-D4": 141.8, "LC-ωPBE-D3(BJ)": 145.1, "ωB97M-V in C-PCM": 183.0}, "energy_without_thermal_terms_by_ωB97M-V_kJ_per_mol": 83.9, "centre": "Ge2", "centre's_charge": 0.36, "centre's_neighbours": [{"atoms": "Ge2–Ge4", "group": "GeH₄, which leaves", "length_ang": 3.176, "bond_order": 0.18, "charge": 0.64}, {"atoms": "Ge2–Ge1", "group": "GeH₃", "length_ang": 2.444, "bond_order": 0.97, "charge": 0.34, "angle_from_the_leaving_atom": 96}, {"atoms": "Ge2–Ge3", "group": "GeH₃", "length_ang": 2.446, "bond_order": 0.96, "charge": 0.34, "angle_from_the_leaving_atom": 113}, {"atoms": "Ge2–H12", "group": "H", "length_ang": 1.54, "bond_order": 0.97, "charge": -0.03, "angle_from_the_leaving_atom": 84}]}, {"point": "held point 1", "what": "No lower saddle was found for this part, in which Ge2–O7 forms. In its place this is the structure relaxed with Ge2–O7 held apart, from which DFT falls to the bonded side when it's let go.", "force_left_on_that_bond_eV_per_ang": 0.06, "free_energy_at_25_C_kJ_per_mol": {"ωB97M-V": 138.7, "PBE0-D3(BJ)": 149.6, "r²SCAN-D4": 148.0, "LC-ωPBE-D3(BJ)": 149.5, "ωB97M-V in C-PCM": 182.3}, "energy_without_thermal_terms_by_ωB97M-V_kJ_per_mol": 88.1, "centre": "Ge2", "centre's_charge": 0.34, "centre's_neighbours": [{"atoms": "Ge2–Ge4", "group": "GeH₄, which leaves", "length_ang": 3.15, "bond_order": 0.19, "charge": 0.65}, {"atoms": "Ge2–Ge1", "group": "GeH₃", "length_ang": 2.446, "bond_order": 0.96, "charge": 0.35, "angle_from_the_leaving_atom": 113}, {"atoms": "Ge2–Ge3", "group": "GeH₃", "length_ang": 2.445, "bond_order": 0.97, "charge": 0.33, "angle_from_the_leaving_atom": 97}, {"atoms": "Ge2–O7", "group": "OH₂", "length_ang": 3.458, "bond_order": 0, "charge": -0.78, "hydrogen_bonds_accepted": 1, "angle_from_the_leaving_atom": 157}, {"atoms": "Ge2–H12", "group": "H", "length_ang": 1.536, "bond_order": 0.96, "charge": -0.03, "angle_from_the_leaving_atom": 81}]}, {"point": "the products' complex", "molecules": "Ge₃H₉O⁺ + GeH₄ + 3 H₂O", "free_energy_at_25_C_kJ_per_mol": {"ωB97M-V": 48.6, "PBE0-D3(BJ)": 61.3, "r²SCAN-D4": 56.5, "LC-ωPBE-D3(BJ)": 53.1, "ωB97M-V in C-PCM": 69.1}, "energy_without_thermal_terms_by_ωB97M-V_kJ_per_mol": -9.4, "centre": "Ge2", "centre's_charge": 0.54, "centre's_neighbours": [{"atoms": "Ge2–Ge4", "group": "GeH₄, which leaves", "length_ang": 4.637, "bond_order": 0, "charge": 0.38}, {"atoms": "Ge2–Ge1", "group": "GeH₃", "length_ang": 2.444, "bond_order": 0.97, "charge": 0.29}, {"atoms": "Ge2–Ge3", "group": "GeH₃", "length_ang": 2.44, "bond_order": 0.98, "charge": 0.3}, {"atoms": "Ge2–O8", "group": "OH₂", "length_ang": 1.924, "bond_order": 0.59, "charge": -0.68, "hydrogen_bonds_accepted": 0}, {"atoms": "Ge2–H12", "group": "H", "length_ang": 1.543, "bond_order": 0.95, "charge": -0.07}]}], "barrier": {"at_25_C_kJ_per_mol": {"ωB97M-V": 193.0, "PBE0-D3(BJ)": 187.3, "r²SCAN-D4": 182.2, "LC-ωPBE-D3(BJ)": 197.1, "ωB97M-V in C-PCM": 210.7}, "range_over_the_methods_kJ_per_mol": 28.5, "that_range_as_percent_of_ωB97M-V's_barrier": 15, "by_ωB97M-V_it_runs": "from the separate reactants to saddle 1", "its_parts_by_ωB97M-V_kJ_per_mol": {"energy_in_a_vacuum": 118.2, "the_continuum": 26.1, "zero_point_energy": -5.0, "thermal_enthalpy": 0.5, "minus_T_times_entropy": 53.2}, "the_same_rise_by_the_structures'_B3LYP-D4_kJ_per_mol": 188.7}, "rates": [{"celsius": 25, "barrier_by_ωB97M-V_kJ_per_mol": 193.0, "log10_of_the_rate_per_second_with_1_mol_per_L_of_etchant": {"ωB97M-V": -21.0, "PBE0-D3(BJ)": -20.0, "r²SCAN-D4": -19.1, "LC-ωPBE-D3(BJ)": -21.7, "ωB97M-V in C-PCM": -24.1}, "log10_of_the_dilute_rate_constant_from_the_separate_reactants_by_ωB97M-V_L_per_mol_s": -21.0}, {"celsius": 80, "barrier_by_ωB97M-V_kJ_per_mol": 202.7, "log10_of_the_rate_per_second_with_1_mol_per_L_of_etchant": {"ωB97M-V": -17.1, "PBE0-D3(BJ)": -16.3, "r²SCAN-D4": -15.5, "LC-ωPBE-D3(BJ)": -17.7, "ωB97M-V in C-PCM": -19.7}}, {"celsius": 160, "barrier_by_ωB97M-V_kJ_per_mol": 216.6, "log10_of_the_rate_per_second_with_1_mol_per_L_of_etchant": {"ωB97M-V": -13.2, "PBE0-D3(BJ)": -12.5, "r²SCAN-D4": -11.9, "LC-ωPBE-D3(BJ)": -13.7, "ωB97M-V in C-PCM": -15.3}}], "another_path": {"mechanism": "direct: no adduct of the new group was found to lie on the path", "points": ["the reactants' complex", {"point": "saddle 2", "what": "Between the two ends of its descents, Ge2–O8 forms, Ge2–Ge4 breaks, H22 moves from O7 to O6 and H23 moves from O6 to Ge4.", "unstable_mode_per_cm": "1329i", "that_mode_mostly_changes": ["O6–H23", "Ge4–H23"], "free_energy_at_25_C_kJ_per_mol": {"ωB97M-V": 196.0, "PBE0-D3(BJ)": 194.6, "r²SCAN-D4": 186.5, "LC-ωPBE-D3(BJ)": 200.5, "ωB97M-V in C-PCM": 211.4}, "energy_without_thermal_terms_by_ωB97M-V_kJ_per_mol": 144.2, "centre": "Ge2", "centre's_charge": 0.18, "centre's_neighbours": [{"atoms": "Ge2–Ge4", "group": "GeH₄, which leaves", "length_ang": 2.726, "bond_order": 0.49, "charge": 0.35}, {"atoms": "Ge2–Ge1", "group": "GeH₃", "length_ang": 2.444, "bond_order": 0.97, "charge": 0.33, "angle_from_the_leaving_atom": 105}, {"atoms": "Ge2–Ge3", "group": "GeH₃", "length_ang": 2.446, "bond_order": 0.97, "charge": 0.33, "angle_from_the_leaving_atom": 106}, {"atoms": "Ge2–O8", "group": "OH₂", "length_ang": 2.836, "bond_order": 0.07, "charge": -0.73, "hydrogen_bonds_accepted": 1, "angle_from_the_leaving_atom": 165}, {"atoms": "Ge2–H12", "group": "H", "length_ang": 1.545, "bond_order": 0.93, "charge": -0.04, "angle_from_the_leaving_atom": 79}], "other_changing_bonds": [{"atoms": "Ge4–H23", "length_ang": 1.854, "bond_order": 0.4}, {"atoms": "O6–H23", "length_ang": 1.42, "bond_order": 0.25}]}, "the products' complex"], "barrier_at_25_C_kJ_per_mol": {"ωB97M-V": 196.0, "PBE0-D3(BJ)": 194.6, "r²SCAN-D4": 186.5, "LC-ωPBE-D3(BJ)": 200.5, "ωB97M-V in C-PCM": 211.4}}, "net_reaction": {"about": "That bond's reaction with the neutral reagent, between separate molecules in the continuum with no explicit water, each at 1 mol/L but for water, which is pure. Against eight measured equilibria, ωB97M-V's net reactions are 28 kJ/mol (109%) too favourable for the four in which HF replaces a borate's OH, and 6 (47%) off on average for the rest.", "smiles": "O + [GeH3][GeH]([GeH3])[GeH3] >> [GeH4] + [OH][GeH]([GeH3])[GeH3]", "free_energy_at_25_C_kJ_per_mol": {"ωB97M-V": 14.8, "PBE0-D3(BJ)": 26.7, "r²SCAN-D4": 15.5, "LC-ωPBE-D3(BJ)": 20.4, "CCSD(T)": 21.9, "ωB97M-V in C-PCM": 16.1}, "energy_without_thermal_terms_by_ωB97M-V_kJ_per_mol": 35.4}, "other_saddles_or_held_points": {"about": "These are the structures' own B3LYP-D4 energies, with no thermal terms, above the reactants' complex. None is on the paths above.", "list": [{"between": ["the products' complex", "an intermediate with the bond broken and a new group on the centre"], "is_a_saddle": true, "energy_kJ_per_mol": 158.2, "changing_bonds_ang": ["Ge–H 1.94", "O–H 1.49", "O–H 1.04", "O–H 1.16"]}, {"between": ["the reactants' complex", "an intermediate with the bond broken and a new group on the centre"], "is_a_saddle": false, "energy_kJ_per_mol": 208.0, "changing_bonds_ang": ["Ge–Ge 4.80"]}]}, "starts_in_the_search": 9149, "series": ["Ge–GeH₃, with H or GeH₃ on the centre, in which what changes is the number of GeH₃ groups on the centre", "GeH–GeH₃, with SiH₃ or GeH₃ on the centre, in which what changes is the number of GeH₃ groups on the centre", "MH with three M′H₃ groups, one of which leaves, in which what changes is the elements M and M′", "GeH(GeH₃)₂–GeH₃ with each etchant"], "structures_ang": {"the separate cluster": ["Ge -1.952 -0.707 1.010", "Ge -0.328 0.468 -0.377", "Ge 1.312 1.591 1.034", "Ge 0.790 -1.099 -1.873", "H -2.678 0.264 1.966", "H -1.239 -1.776 1.866", "H -3.017 -1.417 0.147", "H -1.069 1.530 -1.226", "H 0.633 2.601 1.985", "H 2.067 0.556 1.895", "H 2.350 2.356 0.183", "H 1.827 -0.380 -2.762", "H 1.528 -2.177 -1.052", "H -0.224 -1.810 -2.795"], "the reactants' complex": ["Ge 0.550 2.581 0.113", "Ge -0.018 0.588 -1.170", "Ge -0.934 1.246 -3.333", "Ge 1.902 -0.876 -1.517", "O -0.717 -1.452 2.364", "O -2.336 0.538 2.094", "O -0.993 -3.020 0.334", "O 1.671 -0.503 2.383", "H -0.720 3.390 0.454", "H 1.255 2.239 1.445", "H 1.500 3.489 -0.696", "H -1.106 -0.198 -0.406", "H -2.179 2.142 -3.161", "H -1.343 0.010 -4.162", "H 0.118 2.037 -4.139", "H 1.426 -2.301 -1.878", "H 2.794 -0.986 -0.260", "H 2.784 -0.350 -2.668", "H -0.819 -2.067 1.554", "H -1.359 -0.663 2.257", "H 0.238 -1.078 2.360", "H -2.273 1.172 2.826", "H -2.082 1.041 1.301", "H -0.633 -3.907 0.501", "H -0.501 -2.689 -0.437", "H 1.615 0.456 2.230", "H 2.161 -0.839 1.612"], "saddle 1": ["Ge -3.318 1.285 -0.286", "Ge -1.918 -0.439 -1.296", "Ge -0.425 0.071 -3.158", "Ge -0.668 -2.004 0.535", "O 1.100 0.809 2.852", "O 3.281 -0.489 1.638", "O 2.554 0.336 -0.872", "O 0.208 1.016 0.254", "H -4.655 1.333 -1.048", "H -3.565 0.925 1.188", "H -2.602 2.641 -0.390", "H -2.677 -1.769 -1.498", "H -1.224 -0.053 -4.467", "H 0.739 -0.936 -3.152", "H 0.112 1.501 -2.998", "H 0.449 -1.624 1.510", "H -0.207 -3.026 -0.507", "H -1.962 -2.398 1.252", "H 4.118 -0.144 1.983", "H 0.573 0.249 3.443", "H 1.258 1.627 3.350", "H 1.063 0.819 -0.221", "H 2.580 -0.027 2.150", "H 2.920 -0.029 -0.029", "H 2.393 -0.433 -1.442", "H 0.443 0.987 1.214", "H -0.570 -0.229 -0.004"], "intermediate 1": ["Ge -3.126 1.349 -0.922", "Ge -1.664 -0.341 -1.913", "Ge 0.318 0.215 -3.235", "Ge -0.976 -1.827 0.809", "O 2.389 -1.246 2.449", "O 2.292 -0.477 -0.192", "O 1.066 1.066 3.140", "O 0.819 1.736 0.490", "H -3.934 1.975 -2.069", "H -4.051 0.668 0.097", "H -2.240 2.404 -0.242", "H -2.345 -1.671 -2.284", "H -0.168 0.397 -4.683", "H 1.309 -0.953 -3.134", "H 0.923 1.514 -2.690", "H -0.701 -0.800 1.900", "H 0.116 -2.856 0.534", "H -2.410 -2.342 0.730", "H 2.362 -0.855 0.720", "H 3.285 -1.251 2.819", "H 1.967 -0.423 2.800", "H 1.281 0.935 0.139", "H 1.844 -1.155 -0.720", "H 1.598 1.746 3.580", "H 0.940 1.394 2.214", "H -0.098 1.656 0.187", "H -0.796 -0.859 -0.523"], "held point 1": ["Ge -1.657 -0.325 -2.436", "Ge -0.879 -0.485 -0.122", "Ge 0.252 -2.492 0.699", "Ge -3.235 -0.478 1.969", "O 0.848 2.292 -1.814", "O 2.526 0.455 1.465", "O 2.337 0.041 -1.279", "O 1.413 3.022 0.858", "H -2.381 1.014 -2.633", "H -0.416 -0.427 -3.334", "H -2.604 -1.509 -2.683", "H -0.548 0.830 0.598", "H 1.380 -2.815 -0.293", "H -0.777 -3.632 0.743", "H 0.820 -2.207 2.099", "H -4.229 -1.635 1.894", "H -2.147 -0.604 3.031", "H -3.809 0.921 1.764", "H 1.318 2.797 -2.494", "H 1.351 1.447 -1.729", "H 1.192 2.860 -0.085", "H 3.419 0.434 1.844", "H 2.005 -0.147 2.020", "H 2.059 -0.868 -1.468", "H 2.426 0.087 -0.299", "H 1.795 2.171 1.153", "H -2.460 -0.746 0.534"], "the products' complex": ["Ge -2.986 0.588 -0.229", "Ge -1.263 0.567 -1.961", "Ge -0.535 -1.566 -2.898", "Ge -0.332 -1.526 2.070", "O 2.598 0.664 1.820", "O 2.360 -0.240 -0.783", "O 0.292 2.112 1.287", "O 0.322 1.276 -1.131", "H -2.643 1.649 0.830", "H -4.327 0.938 -0.901", "H -3.085 -0.796 0.430", "H -1.485 1.653 -3.033", "H -0.371 -2.602 -1.775", "H 0.800 -1.373 -3.639", "H -1.617 -2.034 -3.887", "H 1.028 -1.828 2.730", "H -1.243 -2.761 2.197", "H -0.988 -0.332 2.784", "H 2.579 0.028 0.142", "H 2.517 -0.043 2.482", "H 3.387 1.167 2.079", "H 0.221 1.645 -0.176", "H 3.130 0.011 -1.317", "H 1.089 1.625 1.606", "H -0.457 1.719 1.764", "H 1.130 0.646 -1.080", "H -0.123 -1.189 0.589"], "saddle 2": ["Ge 1.260 -1.834 0.074", "Ge -0.468 -0.336 0.938", "Ge -1.820 1.394 -0.140", "Ge 0.648 0.830 3.134", "O -0.753 -0.504 -2.885", "O 1.657 1.820 0.379", "O 1.453 0.923 -2.092", "O -1.951 -1.987 -0.828", "H 2.636 -1.176 0.261", "H 1.027 -2.174 -1.403", "H 1.184 -3.120 0.920", "H -1.282 -1.015 2.063", "H -0.997 2.210 -1.144", "H -3.022 0.737 -0.837", "H -2.317 2.314 0.992", "H 1.051 -0.502 3.780", "H 1.786 1.857 3.267", "H -0.658 1.385 3.718", "H -1.444 0.097 -3.202", "H -1.189 -1.045 -2.190", "H 0.643 0.404 -2.331", "H 1.576 1.452 -0.559", "H 0.910 1.054 1.313", "H 2.587 1.696 0.635", "H 2.197 0.342 -2.309", "H -1.802 -2.946 -0.812", "H -2.912 -1.878 -0.743"]}, "run_times": ["search by a learned potential (OrbMol-v2) plus a model of solvation (27 atoms): 708 s on 32 vCPUs (AMD EPYC).", "convergence of saddles, with the descents to their ends, by B3LYP-D4 in C-PCM water, in PySCF, 7 runs (27 atoms): 878 to 1,994 s each on 8 vCPUs (AMD EPYC, Intel Xeon).", "relaxation of the lowest candidates by B3LYP-D4 in C-PCM water, in PySCF, 4 runs (14 to 27 atoms): 34 to 675 s each on 8 vCPUs (AMD EPYC, Intel Xeon).", "vibrations by B3LYP-D4 in C-PCM water, in PySCF, 6 runs (27 atoms): 585 to 1,156 s each on 32 vCPUs (AMD EPYC, Intel Xeon).", "def2-TZVPD single points in PySCF, in four functionals in SMD water, and in ωB97M-V also in C-PCM and a vacuum, 13 runs (3 to 27 atoms): 18 to 1,847 s each on 4 vCPUs (AMD EPYC, Intel Xeon).", "search by a learned potential (OrbMol-v2) plus a model of solvation, 3 runs (12 to 14 atoms): 18 to 310 s each on 16 vCPUs (AMD EPYC).", "vibrations by B3LYP-D4 in C-PCM water, in PySCF, 2 runs (12 to 14 atoms): 192 to 214 s each on 16 vCPUs (AMD EPYC).", "relaxation of the lowest candidates by B3LYP-D4 in C-PCM water, in PySCF, 4 runs (3 to 13 atoms): 17 to 107 s each on 4 vCPUs (AMD EPYC).", "vibrations by B3LYP-D4 in C-PCM water, in PySCF, 3 runs (3 to 13 atoms): 7 to 149 s each on 4 vCPUs (AMD EPYC, Intel Xeon).", "search by a learned potential (OrbMol-v2) plus a model of solvation, 2 runs (3 to 5 atoms): 10 to 15 s each on 4 vCPUs (AMD EPYC)."]}